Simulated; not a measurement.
{"formula": "MoNi2Rh", "space_group": "Pmmn", "property": "optical response and colour of a metal", "method": {"name": "r²SCAN", "program": "dft", "known_error": "In our tests on 21 metals, its reflectance near 633 nm missed the measured one by 4 percentage points in the median, but by 19 to 28 in copper, TiN and AuAl₂, and in an earlier test by 38 in VN."}, "notes": ["The spectrum is that of independent particles, without local fields or spin–orbit coupling. The free electrons' damping isn't calculated, but taken as 0.1 eV. The transitions between bands are smeared by 0.1 eV, and their lifetimes, which would smooth peaks and dips, are left out.", "A reflectance is a flat surface's at normal incidence, and the colour is that of its mirror reflection in daylight. They and ε are means over polarisations. The film is free-standing and has that mean ε, and the sunlight is AM1.5G. The sphere is far smaller than the wavelength, and a value for a range is a mean over photon energy.", "The lowest plasmon is taken as the first energy at which ε₁ rises through zero with an ε₂ under 2, or under 5 if that zero is sharp. The strongest peak of energy loss can lie far higher. Over 8 eV ε₁ often grazes zero, so the plasmon can be many eV wide, and another zero could have counted. Its energy hasn't been tested against measurement."], "caution": "The crystal's structure or ground state is in some doubt; see the notes after the results.", "values": {"unscreened_plasma_energy_of_free_electrons_eV": 3.65, "least_unscreened_plasma_energy_over_polarisations_eV": 2.78, "polarisation_of_plasmon_and_onset": "along b", "lowest_plasmon_eV": 10.61, "interband_onset_eV": null, "reflectance_percent": {"450 nm": 68, "550 nm": 67, "633 nm": 67, "650 nm": 67}, "permittivity_at_633_nm": {"ε1": -0.71, "ε2": 51}, "interband_ε2": {"0.5 eV": 72, "0.75 eV": 56, "1 eV": 53, "1.25 eV": 54, "1.5 eV": 55, "2 eV": 50, "3 eV": 28, "5 eV": 7.7}, "plasmonic_quality_−ε1/ε2_at_633_nm": 0.01, "colour_CIELAB": {"L*": 86, "a*": 1, "b*": -1, "C*": 1}, "sunlight_absorbed_by_an_opaque_piece_percent": 33, "daylight_through_a_10_nm_film_percent": 8, "width_of_hyperbolic_range_eV": 0.0, "absorption_of_a_small_sphere_in_water_um2_per_um3": {"400 to 700 nm": 6.6, "700 to 1350 nm": 2.4}, "mean_interband_ε2_from_800_to_2500_nm": 56}, "structure": {"origin_choice": 2, "cell": {"a": 4.245, "b": 5.167, "c": 4.533}, "sites": [["Mo", "2a", 0.25, 0.25, 0.1644], ["Ni", "4e", 0.25, 0.0001, 0.6542], ["Rh", "2b", 0.25, 0.75, 0.1653]], "relaxed_in": "r²SCAN", "starting_structure": "a calculated one from the Alexandria database"}, "ground_state": {"method": "r²SCAN", "program": "dft", "energy_above_hull_meV_per_atom": 30, "magnetic_order": "none"}, "notes_on_the_results": {"notes": ["The free electrons' plasma energy is 3.65 eV (3.4 along a, 4.5 along b and 2.8 along c). The plasmon is given for light polarised along b, where the crystal conducts best. That polarisation's ε₁ first rises through zero at 1.06 eV, but with an ε₂ of 50 that is too damped to count as a plasmon. The lowest zero that is sharp, or has little loss, is the plasmon at 10.61 eV.", "For light polarised along b, the ε₂ of the transitions between bands is already over 1 at 0.3 eV, the lowest energy that is looked at, so no onset is given. A clear window, in which it stays under 1 just above the plasmon, is looked for only where the plasmon lies under 5 eV.", "At 633 nm, by axis, ε is 5.3 + 43i along a, −2.4 + 46i along b and −5.1 + 65i along c. Depending on the polarisation, it reflects 64% along a, 67% along b and 72% along c, a contrast of 8 points.", "The absorption of a small sphere of it in water has no strong, clear peak between 0.5 and 5 eV, but rises to 56 μm² per μm³ by 5 eV. The sphere's plasmon needs ε₁ near −3.5 and a small ε₂.", "From 0.3 eV, the lowest energy that is looked at, to 1.05 eV, ε₁ is negative for one polarisation and positive for another, and that is the widest of several such stretches. But to count as hyperbolic it has to be larger in size than ε₂ in both, and no such range is 0.05 eV wide. Within that stretch it comes nearest at 0.58 eV, where ε is 9.1 + 77i along a, −44 + 76i along b and 36 + 63i along c.", "The remaining notes are on the crystal's structure and ground state.", "The crystal lies 30 meV per atom above another structure of this formula, one built by analogy with a form of MoNi₂Ir, in space group Pnma."]}, "run_times": {"this_property": ["r²SCAN single point with independent-particle optics (8 atoms, 588 k-points, 294-point k-mesh for the optics, 143 bands, k·p interpolation between the k-points): 2.5 min on 4 vCPUs (Intel Xeon)."]}}